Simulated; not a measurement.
{"formula": "LaCoN3", "space_group": "P-1", "property": "infrared spectrum", "method": {"name": "r²SCAN, from the harmonic vibrations at Γ and the Born charges, with those charges from Berry phases, and with the electronic permittivity in HSE06", "program": "dft", "known_error": "In our tests of r²SCAN on 200 measured infrared and Raman lines of 41 crystals, half of the frequencies were within 1.6% and nine in ten within 7%, soft ones worst, but no intensity was compared with a measurement; none of those tests was on a magnet."}, "notes": ["In our tests HSE06's electronic permittivity was 5% below the measured one in MnO, and 7 to 25% below PBEsol+U's in four oxides.", "By symmetry, the optical modes are 15Ag, seen in Raman spectra alone; and 12Au, seen in infrared spectra alone.", "Only a few kinds of bond are examined in naming a mode's motion, so it may also stretch others.", "The lines are at their harmonic, transverse frequencies. Stability away from Γ wasn't calculated. Intensities are areas, averaged over directions and for a mole of the formula as it's written. A relative one has the largest as 100, and is null where symmetry forbids the line. Only the main shares of the kinetic energy are given.", "The remaining notes are on the crystal's structure and ground state.", "r²SCAN can choose the wrong magnetic order, or give one to a crystal that really has none.", "r²SCAN puts the magnetic metals Cr, Fe and Co too low in energy beside many of their compounds, so this crystal's energy above the hull may be too high."], "caution": "The crystal's structure or ground state is in some doubt; see the notes after the results.", "values": {"infrared_active_lines": 12, "strongest_line_cm-1": 1738, "its_intensity_km_per_mol": 7871, "total_intensity_km_per_mol": 10385, "highest_polar_longitudinal_frequency_cm-1": 1862, "lines": [{"frequency_cm-1": 67, "symmetry": "Ag", "relative_intensity": null, "raman_active": true, "kinetic_energy": "Co 49%, La 40%"}, {"frequency_cm-1": 100, "symmetry": "Ag", "relative_intensity": null, "raman_active": true, "kinetic_energy": "La 73%, Co 15%"}, {"frequency_cm-1": 108, "symmetry": "Au", "relative_intensity": 3, "raman_active": false, "kinetic_energy": "La 37%, N 35%, Co 29%"}, {"frequency_cm-1": 114, "symmetry": "Ag", "relative_intensity": null, "raman_active": true, "kinetic_energy": "La 73%, Co 20%"}, {"frequency_cm-1": 132, "symmetry": "Au", "relative_intensity": 3, "raman_active": false, "kinetic_energy": "N 68%, La 18%"}, {"frequency_cm-1": 142, "symmetry": "Ag", "relative_intensity": null, "raman_active": true, "kinetic_energy": "La 92%"}, {"frequency_cm-1": 155, "symmetry": "Au", "relative_intensity": 3, "raman_active": false, "kinetic_energy": "La 38%, Co 36%, N 26%"}, {"frequency_cm-1": 176, "symmetry": "Ag", "relative_intensity": null, "raman_active": true, "kinetic_energy": "N 80%, Co 16%", "motion": "shifts N₂ groups"}, {"frequency_cm-1": 190, "symmetry": "Au", "relative_intensity": 3, "raman_active": false, "kinetic_energy": "Co 48%, N 27%, La 25%"}, {"frequency_cm-1": 191, "symmetry": "Ag", "relative_intensity": null, "raman_active": true, "kinetic_energy": "N 62%, Co 29%"}, {"frequency_cm-1": 200, "symmetry": "Au", "relative_intensity": 1, "raman_active": false, "kinetic_energy": "N 65%, Co 30%"}, {"frequency_cm-1": 204, "symmetry": "Ag", "relative_intensity": null, "raman_active": true, "kinetic_energy": "N 62%, Co 35%"}, {"frequency_cm-1": 252, "symmetry": "Ag", "relative_intensity": null, "raman_active": true, "kinetic_energy": "Co 57%, N 41%"}, {"frequency_cm-1": 286, "symmetry": "Ag", "relative_intensity": null, "raman_active": true, "kinetic_energy": "N 91%"}, {"frequency_cm-1": 372, "symmetry": "Au", "relative_intensity": 5, "raman_active": false, "kinetic_energy": "N 96%"}, {"frequency_cm-1": 449, "symmetry": "Ag", "relative_intensity": null, "raman_active": true, "kinetic_energy": "N 85%, Co 15%", "motion": "turns N₂ groups"}, {"frequency_cm-1": 489, "symmetry": "Ag", "relative_intensity": null, "raman_active": true, "kinetic_energy": "N 88%", "motion": "turns N₂ groups"}, {"frequency_cm-1": 496, "symmetry": "Au", "relative_intensity": 0, "raman_active": false, "kinetic_energy": "N 89%", "motion": "turns N₂ groups"}, {"frequency_cm-1": 505, "symmetry": "Au", "relative_intensity": 5, "raman_active": false, "kinetic_energy": "N 98%"}, {"frequency_cm-1": 520, "symmetry": "Au", "relative_intensity": 1, "raman_active": false, "kinetic_energy": "N 95%"}, {"frequency_cm-1": 546, "symmetry": "Ag", "relative_intensity": null, "raman_active": true, "kinetic_energy": "N 94%", "motion": "stretches Co–N"}, {"frequency_cm-1": 579, "symmetry": "Au", "relative_intensity": 6, "raman_active": false, "kinetic_energy": "N 79%, Co 21%", "motion": "stretches Co–N"}, {"frequency_cm-1": 634, "symmetry": "Ag", "relative_intensity": null, "raman_active": true, "kinetic_energy": "N 93%", "motion": "stretches Co–N"}, {"frequency_cm-1": 675, "symmetry": "Au", "relative_intensity": 0, "raman_active": false, "kinetic_energy": "N 70%, Co 30%", "motion": "shifts N₂ groups"}, {"frequency_cm-1": 694, "symmetry": "Ag", "relative_intensity": null, "raman_active": true, "kinetic_energy": "N 69%, Co 31%", "motion": "stretches Co–N"}, {"frequency_cm-1": 1738, "symmetry": "Au", "relative_intensity": 100, "raman_active": false, "kinetic_energy": "N 100%", "motion": "stretches N–N"}, {"frequency_cm-1": 1809, "symmetry": "Ag", "relative_intensity": null, "raman_active": true, "kinetic_energy": "N 100%", "motion": "stretches N–N"}]}, "structure": {"cell": {"a": 4.215, "b": 5.41, "c": 7.011, "alpha": 85.77, "beta": 89.04, "gamma": 75.26}, "sites": [["La", "2i", 0.2048, 0.0866, 0.208], ["Co", "2i", 0.3887, 0.4502, 0.8678], ["N", "2i", 0.1789, 0.2005, 0.5727], ["N", "2i", 0.2523, 0.3267, 0.6866], ["N", "2i", 0.3356, 0.7741, 0.9533]], "relaxed_in": "r²SCAN", "starting_structure": "a calculated one from the Alexandria database"}, "ground_state": {"method": "r²SCAN", "program": "dft", "energy_above_hull_meV_per_atom": 36, "magnetic_order": "antiferromagnetic"}, "notes_on_the_results": {"notes": ["The Born charges, as means over directions and each element's atoms, are 4.58 for La, −1.22 for Co and −1.12 for N. A line's dipole needn't follow from the mean Born charges, since their principal values run from 3.56 to 5.61 for La, from −2.20 to −0.40 for Co and from −8.12 to 7.06 for N.", "The remaining notes are on the crystal's structure and ground state.", "Where a spin is spread over several atoms, as here, the gap in r²SCAN was typically about half of HSE06's in our tests."]}, "run_times": {"this_property": ["r²SCAN finite-difference Γ-point phonons with their ground state (20 atoms, 144 k-points, spin-polarised): 3.4 h on 16 vCPUs (AMD EPYC).", "r²SCAN single point with Berry-phase polarisation, 31 runs (20 atoms, 210 k-points, spin-polarised): 39 s to 4.3 min each on 16 vCPUs, summing to 76 min.", "HSE06 single point (20 atoms, 32 k-points, spin-polarised): 93 s on 16 vCPUs (AMD EPYC).", "HSE06 DFPT permittivity and Born charges with their ground state (20 atoms, 32 k-points, further k-points of its own for the field's response, spin-polarised): 13 min on 32 vCPUs (AMD EPYC).", "Together these used 83 vCPU-hours."]}}